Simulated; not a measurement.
{"material": "amorphous Si₅₈Al₃₃B₉ oxide", "nominal_atomic_percent": {"Al": 11.83, "B": 3.23, "O": 64.16, "Si": 20.79}, "how_its_cells_were_made": "The learned potential PET-MAD-S 1.6 cooled 6 melts of about 100 atoms (starting temperature 4400 to 4500 K) at 120 K/ps, with its pressure corrected to DFT's, to 45% of their starting temperature, and then to 300 K in a few ps. VASP, in r²SCAN+rVV10 without spin, then relaxed each glass's atoms and volume at 0 K. Springs kept the hot anions from pairing. So fast a quench leaves more disorder than a real glass has, and the composition may really crystallise or unmix.", "cell": "Number 6 of 6. One cell's values scatter about the glass's.", "atoms_in_the_cell": {"Al": 11, "B": 3, "O": 63, "Si": 21}, "structure": {"method": "A learned potential's quench, last relaxed in r²SCAN+rVV10 by our DFT code.", "cubic_cell_side_angstrom": 10.661, "positions_angstrom": {"Al": [[2.57, 8.26, 4.92], [0.72, 8.94, 10.39], [0.79, 4.79, 7.7], [1.92, 1.87, 7.69], [1.28, 5.95, 3.83], [6.88, 1.14, 9.85], [2.1, 4.03, 10.07], [9.19, 5.32, 3.98], [7.06, 7.06, 4.96], [10.63, 6.33, 0.92], [0.78, 1.27, 2.87]], "B": [[2.71, 5.81, 1.43], [10.08, 3.83, 10.22], [7.34, 2.96, 4.0]], "O": [[5.51, 6.33, 4.72], [6.47, 6.3, 0.57], [5.39, 3.65, 8.8], [4.05, 9.74, 7.94], [4.07, 1.45, 3.79], [4.9, 10.33, 1.97], [9.52, 8.75, 2.75], [9.85, 2.5, 10.38], [2.56, 5.62, 2.73], [3.57, 1.59, 7.23], [8.72, 6.68, 8.04], [6.98, 8.71, 2.05], [6.17, 2.94, 4.76], [8.75, 6.89, 0.99], [6.95, 10.4, 0.1], [7.06, 8.61, 5.75], [3.36, 7.29, 7.57], [2.59, 4.9, 8.57], [1.44, 3.33, 6.72], [0.42, 4.26, 9.38], [5.08, 3.51, 2.44], [1.66, 2.14, 9.45], [9.61, 4.87, 0.35], [9.76, 1.05, 3.35], [6.11, 2.4, 0.35], [0.83, 8.04, 1.31], [0.31, 4.71, 4.8], [10.44, 5.92, 2.76], [9.8, 4.4, 7.2], [1.92, 9.0, 6.52], [7.22, 4.55, 7.17], [3.6, 9.43, 4.21], [4.46, 5.18, 6.79], [0.93, 0.5, 7.53], [5.15, 8.47, 0.11], [7.56, 2.22, 8.7], [6.03, 0.26, 6.93], [10.03, 2.16, 5.7], [10.52, 10.18, 5.33], [8.35, 3.81, 4.16], [1.41, 2.35, 4.12], [7.52, 4.34, 1.58], [1.66, 5.42, 0.56], [7.66, 4.69, 9.66], [7.92, 6.73, 3.4], [3.83, 4.08, 4.61], [8.13, 0.43, 5.5], [1.22, 10.22, 2.75], [1.13, 1.95, 1.3], [10.48, 7.48, 9.85], [7.25, 2.16, 2.83], [3.58, 3.3, 0.02], [8.51, 6.1, 5.55], [0.67, 6.53, 7.5], [5.07, 1.15, 9.28], [2.83, 6.49, 5.07], [0.19, 10.6, 10.43], [5.97, 10.46, 4.31], [10.19, 8.9, 7.67], [3.83, 6.37, 0.93], [2.05, 8.87, 9.31], [1.12, 7.86, 3.95], [4.89, 6.24, 9.24]], "Si": [[0.47, 9.86, 6.77], [4.57, 10.56, 3.56], [6.51, 3.14, 1.8], [10.18, 7.37, 8.24], [0.49, 8.82, 2.74], [3.85, 5.84, 8.09], [0.54, 1.5, 10.54], [4.82, 2.7, 9.95], [8.28, 7.82, 2.27], [9.57, 0.81, 4.9], [7.01, 3.74, 8.54], [4.21, 5.54, 5.23], [5.08, 6.85, 0.05], [4.66, 0.54, 7.72], [0.6, 3.13, 5.26], [7.88, 5.44, 0.44], [6.8, 10.2, 5.65], [2.84, 8.72, 7.96], [4.74, 2.93, 3.94], [8.6, 5.4, 7.02], [5.98, 9.51, 1.05]]}}, "density": {"method": "The volume that VASP's r²SCAN+rVV10 gave after the learned potential's quench.", "known_error": "It was 4% from the measured density (root mean square) in 45 oxide glasses and dense films.", "g_per_cm3": 2.64}, "thermal_conductivity": {"method": "Calculated by the harmonic theory of Allen and Feldman, in r²SCAN+rVV10 without spin, by our plane-wave PAW DFT code. That relaxed the cell's atoms again at its volume, to 0.003 eV/Å, and found its force constants by perturbation theory, at 500 eV and Γ. They were interpolated to 4×4×4 wavevectors, with the long-ranged forces of the Born charges. A mode's diffusivity sums its couplings to the others by the heat flux, and we gave that sum's delta function a Gaussian's standard deviation of 1.6 meV, which is four spacings of the lower half of the modes. The modes have Bose–Einstein statistics, and the structure is frozen at every temperature. Anharmonicity, the long free paths of sound waves, any electrons' heat and a film's interfaces are left out.", "known_error": "It usually reads low, and it failed its check on films. For about 55 bulk oxide glasses at room temperature, it gave a median 0.8 of the measured value, and 0.65 to 1.1 for eight in ten. About a quarter of those were measured as diffusivities, which we multiplied by our own heat capacities. For 19 oxide and nitride films the median was 0.8 too, but that range was 0.5 to 1.6, and it predicted the changes between one laboratory's films no better than assuming none. In–Zn and In–Ga–Zn oxides read 0.45 to 0.75, and no oxide of Hf or Zr could be checked. Other temperatures are nearly unchecked, and the cold values can be much lower still, as Si₃N₄'s was at 100 K.", "at_300_k_w_per_m_k": 1.02, "along_x_y_and_z_at_300_k_w_per_m_k": [0.986, 1.1, 0.965], "by_temperature_w_per_m_k": {"100 K": 0.455, "150 K": 0.663, "200 K": 0.816, "250 K": 0.931, "300 K": 1.02, "400 K": 1.14, "500 K": 1.21, "600 K": 1.25}}, "dielectric_response": {"method": "Perturbation theory in r²SCAN+rVV10 by our DFT code, on a shifted 2×2×2 mesh, with the ions' part from the harmonic modes at Γ. One soft mode can dominate that part in a cell.", "known_error": "These weren't themselves checked against measurements. In 356 oxide cells both constants were a median 2% above those of a method in VASP, whose static constant erred by about 25% against measured oxides. That one was 1.6 to 1.8 times too high for five of nine films with much La or Zr, and only 0.4 to 0.6 of the four highest measured constants, those of Nb₂O₅, SrTa₂O₆, LaLuO₃ and a bismuth borate.", "electronic_dielectric_constant": 2.45, "static_dielectric_constant": 5.27, "mean_born_charges_e": {"Al": 2.82, "B": 2.18, "O": -1.68, "Si": 3.24}}, "run_times": ["r²SCAN+rVV10 relaxation, perturbation theory with a field and Allen–Feldman sums in our DFT code (98 atoms): 344 s on 16 vCPUs (AMD EPYC)."]}